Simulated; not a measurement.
{"formula": "KTbP2O7·2H2O", "space_group": "P2_1/c", "property": "elastic stiffness", "method": {"name": "r²SCAN, from the stresses under small strains with the atoms relaxed, at 0 K", "program": "our DFT code", "known_error": "In our tests of r²SCAN on semiconductors and insulators without moments, the bulk modulus was typically 6% from the measured one (167 crystals), and the shear modulus 4%, mostly too high (57)."}, "notes": ["The remaining notes are on the crystal's structure and ground state.", "Tb is calculated as trivalent, with its 4f electrons held in the core, so their moment and levels are left out. Its PAW file is pslibrary's, regenerated with an added f projector that was set by agreement with VASP.", "Tb's filled 4f level can really lie above the anions' bands, and narrow the gap greatly.", "The gap in r²SCAN is usually too narrow, unless a real 4f level lies inside it."], "caution": "Some of these results are doubtful; see the notes after them.", "structure": {"cell": {"a": 7.731, "b": 10.483, "c": 10.142, "beta": 92.96}, "sites": [["K", "4e", 0.2481, 0.2198, 0.3493], ["Tb", "4e", 0.2487, 0.6194, 0.1692], ["H", "4e", 0.0361, 0.1904, 0.0403], ["H", "4e", 0.2106, 0.494, 0.4547], ["H", "4e", 0.0769, 0.0764, 0.1314], ["H", "4e", 0.3443, -0.1082, 0.958], ["P", "4e", 0.1056, 0.605, 0.8335], ["P", "4e", 0.4671, 0.6519, 0.8755], ["O", "4e", -0.0052, 0.5122, 0.2131], ["O", "4e", 0.085, 0.7142, 0.7358], ["O", "4e", 0.0746, 0.6458, 0.9742], ["O", "4e", 0.1226, 0.124, 0.058], ["O", "4e", 0.2758, 0.5524, 0.4001], ["O", "4e", 0.3063, 0.5569, 0.8327], ["O", "4e", 0.3704, 0.0731, 0.6357], ["O", "4e", 0.4376, 0.694, 0.0159], ["O", "4e", 0.4576, 0.7375, 0.2796]], "relaxed_in": "r²SCAN", "starting_structure": "a calculated one from the Materials Project"}, "values": {"bulk_modulus_GPa": null, "shear_modulus_GPa": null, "young_modulus_GPa": null, "poisson_ratio": null, "elastically_stable": null, "elastic_constants_GPa": null, "density_g_per_cm3": 3.3}, "ground_state": {"method": "r²SCAN", "program": "our DFT code", "energy_above_hull_meV_per_atom": 22, "magnetic_order_without_4f_moments": "none"}, "notes_on_the_results": {"notes": ["A strain of about 1% moves atoms by up to 0.20 Å, too far for the stresses to be taken as linear in it, so there are no reliable elastic constants. The crystal is very soft along that motion, or unstable. Atoms of the site H4, counting that element's sites in the structure's order, move furthest, one of them roughly along [1−10], under the strain ε₅ = −1.5%, ε₆ = +1.5% (x along a and y in the plane of a and b).", "A linear fit to the stresses all the same gives, in GPa, C₁₁ = 71.9, C₁₂ = 29.8, C₁₃ = 27.6, C₂₂ = 64.8, C₂₃ = 42.7, C₃₃ = 76.5, C₄₄ = 23.3, C₅₅ = 20.4, C₆₆ = 23.2, C₁₅ = 1.6, C₂₅ = −6.4, C₃₅ = −6.9, C₄₆ = 6.8 (atoms relaxed under strains of about 1%, x along a and y in the plane of a and b). Hill's mean of those gives a bulk modulus of 45.4 GPa and a shear modulus of 19.9 GPa. These numbers may be far off, and don't count as results."]}, "run_times": {"this_property": ["Our DFT code, r²SCAN relaxation in a fixed cell for the elastic constants, 8 runs (68 atoms, 24 k-points): from 62 s (9 steps) to 2.1 min (10 steps) on 16 vCPUs (Intel Xeon), summing to 11 min."]}}